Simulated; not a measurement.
{"formula": "C24H40N2O4", "space_group": "P-1", "property": "band gap under pressure", "method": {"name": "r²SCAN+rVV10, from cells of slightly less and more volume with the shape and atoms relaxed, at 0 K", "program": "dft", "known_error": "In our tests of r²SCAN on nine mostly stiff crystals without moments, the gap's dE/d ln V was on average 1.0 eV from the measured one and its dE/dP 7 meV per GPa, though a soft crystal's error per GPa can be many times that."}, "notes": ["Its molecules, chains or layers are only weakly bound to one another, so the modulus, and any slope per GPa, is rough.", "The remaining notes are on the crystal's structure and ground state.", "In a crystal of molecules, the gap in r²SCAN+rVV10 was typically 35 to 45% narrower than by G₀W₀ in our tests."], "caution": "Some of these results are doubtful; see the notes after them.", "values": {"gap_slope_with_pressure_meV_per_GPa": -14.7, "gap_slope_with_log_volume_eV": 0.21, "least_direct_gap_slope_with_log_volume_eV": 0.21, "hydrostatic_bulk_modulus_GPa": 14.1}, "structure": {"cell": {"a": 6.371, "b": 8.847, "c": 11.184, "alpha": 65.71, "beta": 74.89, "gamma": 77.32}, "sites": [["C", "2i", 0.0654, 0.2091, 0.3082], ["C", "2i", 0.0591, 0.0505, 0.7946], ["C", "2i", 0.1214, 0.05, 0.6524], ["C", "2i", 0.14, 0.8792, 0.6436], ["C", "2i", 0.1625, 0.2574, 0.1588], ["C", "2i", 0.1828, 0.8916, 0.1604], ["C", "2i", 0.2986, 0.4417, 0.5631], ["C", "2i", 0.3272, 0.4545, 0.7781], ["C", "2i", 0.353, 0.9562, 0.1952], ["C", "2i", 0.3675, 0.1433, 0.1266], ["C", "2i", 0.3796, 0.4635, 0.4302], ["C", "2i", 0.4184, 0.4776, 0.6343], ["H", "2i", 0.0183, 0.3231, 0.3301], ["H", "2i", 0.007, 0.1419, 0.5911], ["H", "2i", 0.0382, 0.2632, 0.1054], ["H", "2i", 0.1093, 0.9263, 0.8652], ["H", "2i", 0.0821, 0.5142, 0.1139], ["H", "2i", 0.153, 0.1348, 0.8018], ["H", "2i", 0.1925, 0.1341, 0.3662], ["H", "2i", 0.1421, 0.3958, 0.614], ["H", "2i", 0.2083, 0.7546, 0.2057], ["H", "2i", 0.2054, 0.8911, 0.5397], ["H", "2i", 0.2152, 0.9237, 0.0522], ["H", "2i", 0.2645, 0.7949, 0.7003], ["H", "2i", 0.282, 0.0939, 0.6054], ["H", "2i", 0.2887, 0.4639, -0.0022], ["H", "2i", 0.2872, 0.4346, 0.3752], ["H", "2i", 0.3268, 0.9188, 0.3038], ["H", "2i", 0.3387, 0.4424, 0.1444], ["H", "2i", 0.4096, 0.1784, 0.0181], ["H", "2i", 0.5023, 0.1705, 0.156], ["H", "2i", 0.5145, 0.8916, 0.1683], ["O", "2i", 0.1575, 0.3837, 0.8348], ["O", "2i", 0.4246, 0.5096, 0.8345], ["N", "2i", 0.2218, 0.4314, 0.1001]], "relaxed_in": "r²SCAN+rVV10", "starting_structure": "a measured one from the Crystallography Open Database"}, "ground_state": {"method": "r²SCAN+rVV10", "program": "dft", "energy_above_hull_meV_per_atom": 83, "band_gap_eV": 3.72, "magnetic_order": "none"}, "notes_on_the_results": {"notes": ["With 2% less and more volume (steps of 0.02 in ln V), and the shape and atoms relaxed, the pressure changes by +0.31 and −0.25 GPa, which is a bulk modulus of 14.1 GPa. Each 1% of volume changes a by 0.48%, b by 0.30% and c by 0.07%, and the angles too.", "The r²SCAN+rVV10 gap changes by −5 meV when squeezed and by +4 meV when stretched, so dE/d ln V is 0.21 eV and dE/dP is −14.7 meV per GPa.", "The gap stays direct, so the least direct gap has nearly the same slope.", "A slope of under 1 eV in the volume is within the method's error, so even its sign is unsure.", "The remaining notes are on the crystal's structure and ground state.", "Its volume ends 6% smaller than in the measured structure from which it began. The calculation leaves out thermal and zero-point expansion."]}, "run_times": {"this_property": ["r²SCAN+rVV10 relaxation in a fixed cell, 11 runs (70 atoms, 72 k-points): from 30 s (1 step) to 1.8 min (8 steps) on 16 vCPUs, summing to 11 min.", "r²SCAN+rVV10 single point with band energies, 3 runs (70 atoms, 24 k-points): from 24 s (bands at 80 k-points) to 29 s (bands at 81 k-points) on 16 vCPUs (Intel Xeon), summing to 80 s.", "Together these used 3.2 vCPU-hours."]}}